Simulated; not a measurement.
{"formula": "Hf2V3Ni", "space_group": "R-3m", "property": "orbital make-up of the electronic states", "method": {"name": "r²SCAN, with Löwdin's projections of the states", "program": "our DFT code", "known_error": "In our tests on 61 crystals, our DFT code and VASP agreed within 0.05 eV on a centre and 1 point on a share nine times in ten, but another choice of orbitals often changes a share by 10 to 60% of itself, and typically moves a centre by 0.1 eV, or by 0.3 for an early metal's d and 0.7 for a metal's p."}, "notes": ["Our DFT code projects the states on free atoms' orbitals, made orthogonal by Löwdin's method, and our own script averages over energy, so counts and shares are approximate.", "A shell's centre is the mean energy of the middle 80% of its filled states, over all its element's atoms, and its marks are the means around their 10% and 90% points. Its count includes its share of the bonds, so a formally empty shell has one too.", "Energies are from the Fermi level, and states are counted down to −12 eV, or −17 for Hf 5d and V 3d. A shell may have gaps between its marks, so its centre is a mean and needn't be a level. Weight in a distant band can pull a mark far out, and the centre too.", "Densities of states are of both spins, and are converged to about 5%, except beside narrow peaks and in dips. Those at the Fermi level are averaged over about 0.1 eV, so beside a steep edge they take in its tail.", "The rest of the states lies in shells that aren't named, such as most elements' outer s, or in no orbital, as between the atoms. Most metals' empty p shells aren't projected on, so their neighbours' counts and shares take in part of that weight.", "These states are calculated without spin–orbit coupling, which would split Hf 5d."], "values": {"filled_shells": {"Hf 5d": {"electrons_per_atom": 3.1, "centre_eV": -1.75, "lower_mark_eV": -3.8, "upper_mark_eV": -0.5}, "V 3d": {"electrons_per_atom": 4.0, "centre_eV": -1.39, "lower_mark_eV": -3.3, "upper_mark_eV": -0.4}, "Ni 3d": {"electrons_per_atom": 8.7, "centre_eV": -2.56, "lower_mark_eV": -3.4, "upper_mark_eV": -1.5}}, "states_at_the_fermi_level_per_eV_per_atom": 0.89, "mean_states_per_eV_per_atom_in_ranges_from_the_fermi_level": {"−1.5 to 0 eV": 1.4, "−0.3 to 0 eV": 0.67, "0 to 0.3 eV": 1.01, "0 to 1.5 eV": 0.99}, "shares_at_the_fermi_level_percent": {"V 3d": 61, "Hf 5d": 19, "Ni 3d": 10, "the rest": 9}, "states_at_the_fermi_level_per_eV_per_atom_of_its_element": {"Hf 5d": 0.52, "V 3d": 1.09, "Ni 3d": 0.54}}, "structure": {"cell": {"a": 5.02, "c": 12.794}, "sites": [["Hf", "6c", 0, 0, 0.3738], ["V", "9d", 0.5, 0, 0.5], ["Ni", "3a", 0, 0, 0]], "relaxed_in": "r²SCAN", "starting_structure": "a calculated one from the Alexandria database"}, "ground_state": {"method": "r²SCAN", "program": "our DFT code", "energy_above_hull_meV_per_atom": 1, "magnetic_order": "none"}, "notes_on_the_results": {"notes": ["Within 1.5 eV of the Fermi level the density of states, per eV and atom and averaged over about 0.1 eV, is highest (2.17) at −0.70 eV. It stays above half of that from −1.83 to −0.33 eV, which reaches beyond those 1.5 eV. Within 1.5 eV of the Fermi level it is lowest (0.33) at the upper end of that range."]}, "run_times": {"this_property": ["Our DFT code, r²SCAN single point with density of states (6 atoms, 9×9×9 k-mesh, 16×16×16 k-mesh for the density of states): 27 s on 16 vCPUs (AMD EPYC)."]}}